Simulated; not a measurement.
{"formula": "AgAlS2", "space_group": "I-42d", "property": "Seebeck coefficient against doping and temperature", "of": {"carriers": "electrons"}, "method": {"name": "Boltzmann equation at a constant relaxation time, on HSE06's bands with spin–orbit coupling, as our own script fitted them to its levels and r²SCAN's", "program": "The DFT code and BoltzTraP2 26.3.1", "known_error": "In our only tests with gaps over 1 eV in r²SCAN, on three oxides and TiCoSb, whose gaps reach 2.2 eV, it fell short of all 14 measured coefficients, typically by a third."}, "notes": ["BoltzTraP2 interpolated the bands from 142 k-points that symmetry leaves distinct, and misses further points near the edges by about 1 meV.", "Each mass is that of one parabolic band with as many electrons and the same conductivity or Seebeck coefficient.", "The values without an axis are for grains of all orientations side by side.", "While one sign of carrier conducts, the coefficient depends on how the relaxation time changes with energy, and not on its length. The second set of values has scattering in proportion to the density of states, which in doped crystals missed measurements by more, nearly always falling short, and sometimes had the wrong sign.", "The highest power factor is sought among the dopings of 10¹⁷ to 10²¹ per cm³ that give the coefficient the carriers' own sign, and leave the Fermi level within 0.5 eV of the gap.", "Doping only moves the Fermi level in the static crystal's bands, which is crude at 10²¹ per cm³. Phonon drag and polarons are left out, and whether the crystal can be so doped or so heated isn't calculated.", "The remaining notes are on the crystal's structure and ground state.", "r²SCAN puts Cu's and Ag's filled d levels too high, so such a compound's gap is typically 0.6 to 1.1 eV too narrow, and can close."], "caution": "Some of these results are doubtful; see the notes after them.", "structure": {"cell": {"a": 5.731, "c": 10.342}, "sites": [["Ag", "4a", 0, 0, 0], ["Al", "4b", 0, 0, 0.5], ["S", "8d", 0.2952, 0.25, 0.125]], "relaxed_in": "r²SCAN", "starting_structure": "a measured one from the Crystallography Open Database"}, "values": {"net_doping_per_cm3": [1e+18, 1e+19, 1e+20, 1e+21], "seebeck_coefficient_microvolt_per_K": {"300 K": [-311, -134, -36, null], "600 K": [-401, -211, -70, null], "900 K": [-456, -262, -101, null]}, "seebeck_coefficient_with_scattering_by_density_of_states_microvolt_per_K": {"300 K": [-262, -97, -18, null], "600 K": [-350, -165, -37, null], "900 K": [-402, -210, -58, null]}, "seebeck_coefficient_by_axis_microvolt_per_K": {"a": {"300 K": [-312, -134, -36, null], "600 K": [-402, -212, -70, null], "900 K": [-456, -263, -102, null]}, "c": {"300 K": [-311, -134, -35, null], "600 K": [-401, -211, -69, null], "900 K": [-455, -261, -100, null]}}, "conductivity_over_relaxation_time_1e18_per_ohm_m_s": {"300 K": [0.11, 1.1, 9.7, null], "600 K": [0.11, 1.1, 9.5, null], "900 K": [0.1, 1.0, 9.3, null]}, "conductivity_over_relaxation_time_by_axis_1e18_per_ohm_m_s": {"a": {"300 K": [0.11, 1.1, 9.6, null], "600 K": [0.11, 1.1, 9.5, null], "900 K": [0.1, 1.0, 9.3, null]}, "c": {"300 K": [0.12, 1.1, 9.8, null], "600 K": [0.11, 1.1, 9.6, null], "900 K": [0.11, 1.0, 9.3, null]}}, "fermi_level_above_the_conduction_band_bottom_eV": {"300 K": [-0.02, 0.06, 0.3, null], "600 K": [-0.11, 0.03, 0.29, null], "900 K": [-0.22, -0.02, 0.27, null]}, "conductivity_mass_in_electron_masses": {"300 K": [0.25, 0.25, 0.29, null], "600 K": [0.26, 0.26, 0.3, null], "900 K": [0.27, 0.27, 0.3, null]}, "seebeck_mass_in_electron_masses": {"300 K": [0.24, 0.24, 0.26, null], "600 K": [0.24, 0.25, 0.26, null], "900 K": [0.25, 0.25, 0.26, null]}, "highest_power_factor_over_relaxation_time_1e10_W_per_m_K2_s": {"300 K": 2.0, "600 K": 5.5, "900 K": 9.9}, "doping_at_that_power_factor_per_cm3": {"300 K": 1e+19, "600 K": 3e+19, "900 K": 6e+19}, "seebeck_coefficient_at_that_power_factor_microvolt_per_K": {"300 K": -129, "600 K": -134, "900 K": -134}, "gap_of_these_bands_eV": 3.15}, "ground_state": {"method": "r²SCAN", "program": "dft", "energy_above_hull_meV_per_atom": 0, "magnetic_order": "none"}, "notes_on_the_results": {"notes": ["The bands are r²SCAN's, corrected by a fit to HSE06's own levels at 54 k-points. Near the edges the fit misses a point that is left out of it by about 2 meV, on average.", "The bands have a gap of 3.15 eV, against a gap of 2.49 eV in r²SCAN with spin–orbit coupling.", "Within 0.3 eV of their bottom, the conduction bands have minima at Γ (one valley).", "A null Seebeck coefficient at one doping is where the Fermi level would lie over 0.5 eV beyond the gap, which wasn't calculated."]}, "run_times": {"this_property": ["r²SCAN+SOC single point with band energies, 3 runs (8 atoms, 75 k-points): from 11 s (bands at 30 k-points) to 23 s (bands at 104 k-points) on 16 vCPUs (AMD EPYC), summing to 50 s.", "r²SCAN+SOC single point with band energies, 3 runs (8 atoms, 75 k-points): from 49 s (bands at 8 k-points) to 82 s (bands at 12 k-points) on 4 vCPUs (Intel Xeon), summing to 3.0 min.", "Gaussian-process model of a hybrid's correction to the bands, 3 runs: 2 to 3 s each on 4 vCPUs (AMD EPYC), summing to 7 s.", "HSE06+SOC single point with band energies, 2 runs (8 atoms, 32 k-points, light settings): 3.4 min (bands at 26 k-points) and 11 min (bands at 20 k-points) on 16 vCPUs.", "BoltzTraP2, band interpolation and Boltzmann transport (8 atoms, 14 bands, 142 irreducible k-points): 8 s on 4 vCPUs (AMD EPYC).", "BoltzTraP2, band interpolation and search for valleys (8 atoms, 14 bands, 142 irreducible k-points): 3 s on 4 vCPUs (AMD EPYC).", "Together these used 4.2 vCPU-hours."]}}